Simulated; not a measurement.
{"formula": "Ca3GaO", "space_group": "Pm-3m", "property": "surface energy and work function", "of": {"face": "(2 1 0)", "terminations": ["Ca2O, with CaGa at 1.07 Å beneath it as cut", "CaGa, with Ca2O at 1.07 Å beneath it as cut"]}, "method": {"name": "r²SCAN on a slab", "program": "dft", "known_error": "In our r²SCAN tests on four faces of Fe and Ni, work functions were 0.25 to 1.0 eV too low, and Fe's mean surface energy matched measurement; other magnets' are untested."}, "notes": ["The slab was started in the crystal's magnetic order, and no other was tried at the face.", "The surface stress is rough: in our test on one face of a metal, it went from 0.8 to 1.9 N/m with the mesh and the thickness.", "The cut breaks 19.7 Ca–Ga (3.36 to 3.40 Å) and 5.9 Ca–O (2.35 to 2.41 Å) bonds per nm², for the two new faces together.", "The slab's two sides differ, so its energy and stress are their means, and any pair of numbers is in the order of the terminations.", "The slab is bare and stoichiometric. A learned potential (PET-OMat) chose its cut and starting positions, from which r²SCAN relaxed it, with its middle held. A reconstruction may have been missed, and no other thickness was tried.", "The remaining notes are on the crystal's structure and ground state.", "r²SCAN can give a metal moments that are too large, or that the real one lacks, and can choose the wrong order."], "caution": "The crystal's structure or ground state is in some doubt; see the notes after the results.", "structure": {"cell": {"a": 4.772}, "sites": [["Ca", "3c", 0, 0.5, 0.5], ["Ga", "1a", 0, 0, 0], ["O", "1b", 0.5, 0.5, 0.5]], "relaxed_in": "r²SCAN", "starting_structure": "a calculated one, made by putting other elements into a structure from the Materials Project or the Crystallography Open Database and relaxing it with the learned potential PET-OMat", "slab": {"atoms": 60, "thickness_A": 12.8, "surface_cell": {"a": 4.81, "b": 21.1, "gamma": 90.0}}}, "values": {"mean_surface_energy_J_per_m2": 0.95, "work_function_eV": [2.45, 2.91], "mean_tensile_surface_stress_averaged_over_directions_N_per_m": 0.2, "outer_atoms_move_out_from_slab_middle_A": [{"Ca": {"least": -0.16, "greatest": 0.03}, "O": -0.18}, {"Ga": -0.49, "Ca": -0.18}]}, "ground_state": {"method": "r²SCAN", "program": "dft", "energy_above_hull_meV_per_atom": 14, "magnetic_order": "antiferromagnetic"}, "notes_on_the_results": {"notes": ["Another cut of this face gives 0.96 J/m², as the mean of its two sides.", "The remaining notes are on the crystal's structure and ground state.", "In its magnetic order, a distortion strains the crystal by up to 1.7%, which is averaged out in the structure that is given."]}, "run_times": {"this_property": ["The learned potential PET-OMat, first guess at the structure, which DFT may not use (20 atoms): 8 s on 4 vCPUs (Intel Xeon).", "The learned potential PET-OMat, screening and relaxations of candidate slabs, 4 runs: from 39 s (at most 96 atoms, 1 face) to 88 s (at most 96 atoms, 5 faces) on 16 vCPUs, summing to 4.5 min.", "r²SCAN relaxation in a fixed cell, 5 runs (spin-polarised, cell with vacuum): from 73 s (20 atoms, 64 k-points, 5 steps) to 25 min (60 atoms, 16 k-points, 5 steps) on 16 vCPUs, summing to 48 min.", "r²SCAN single point, 8 runs (spin-polarised): from 44 s (20 atoms, 576 k-points) to 15 min (60 atoms, 36 k-points, cell with vacuum) on 16 vCPUs, summing to 42 min.", "Together these used 25 vCPU-hours.", "These runs were for 5 cuts of its faces together."]}}